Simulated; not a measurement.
{"property": "binding energies and charge levels of a defect pair", "host": "fluorite CaF₂", "formula": "CaF2", "space_group": "Fm-3m", "defect": "La on a site of Ca next to an interstitial H", "symbol": "La_Ca–H_i", "method": "The defects' values and the gaps are calculated by DFT, and not measured. The main ones are the hybrid HSE06's, with PBE0's and r²SCAN's beside them where those were obtained. The program is the DFT code, a plane-wave PAW code, at 420 eV, with one mean-value k-point in each supercell. In every functional the cell is held at r²SCAN's lattice, and the host's sites and the distances between them are r²SCAN's. At each charge r²SCAN relaxed many starts in the small cell (sites, bonds made or broken, spins and random moves), and the best of those in the main cell. HSE06 then relaxed the best few at the charges that might be stable, with further starts where a carrier might settle on one atom. PBE0, whose gap is wider, relaxed HSE06's lowest states again. Charged cells have Kumagai and Oba's correction (Phys. Rev. B 89, 195205), by our own code, with the static permittivity. Band edges are the perfect crystal's in the same functional, a hybrid's from a coarse mesh plus r²SCAN's change to a fine one, and they aren't shifted to the measured gap. As a check of the size, r²SCAN's lowest structures were relaxed again in the large cell. There is no spin–orbit coupling, dispersion term or vibrational energy. Each run's spin is collinear and fixed. Open shells with no net spin were tried only on dangling bonds in a covalent crystal, or where some moments had turned over by themselves. Holes on separate anions were mostly tried only with parallel spins, so their net spin is undecided.", "known_error": "Against 60 measured levels of pairs, most of them in Si and none a deep one in an oxide, this method's HSE06 missed by 0.09 eV on average and by at most 0.42, so close levels or spins may be in the wrong order, and 14 of the 60 came out metastable or at or beyond a band's edge. Against 18 measured binding energies HSE06 missed by 0.21 eV on average and by at most 0.74, nearly always binding too strongly. Other functionals' values weren't checked against measurements. Levels in wide-gap oxides and nitrides are probably less sure, since they move with the share of exact exchange. The large cell moved about 95% of r²SCAN's levels and bindings by 0.09 eV or less, though it tends to move a layered host's further. Searching 61 defects again, with three times the random moves, found a lower state in HSE06 for 5 of them, by 0.2 to 0.5 eV, and at 7 of 183 stable charges.", "definitions": "The two parts are nearest neighbours of their kinds of site, and an interstitial lies beside its partner or on an atom beside it. A binding energy is the separate parts' energy less the pair's, so it's positive where they attract. At a fixed charge the parts share it in the cheapest way that their counted states allow, which may leave a hole (h⁺) or an electron (e⁻) to the crystal. At a given Fermi level each has its own stable charge, and electrons come and go at that level. A neutral defect is the lowest of its neutral state and its charged ones with their carriers given to the crystal, at the band's edge or self-trapped. Each charge has the lowest sites, shape and spin that were found for it, so a level may join states on unlike sites. Levels are thermodynamic. Stable charges, structures and unlabelled values are HSE06's. A level at or just beyond an edge is of a localised state, and may lie inside the real gap, above all where HSE06's is too narrow. Another functional's values are for the same charges, from its own valence band, and may lie outside its own gap. They're left out where no such state was obtained in it, or its lowest isn't counted. A state isn't counted if a carrier has over 30% of its weight spread on the far half of the atoms, so shallow, hydrogen-like levels are missing, and such a donor or acceptor shows as charged across the gap. Nor is one in which the host breaks down at an extreme charge, by joining its anions with more holes than the parts bring or by further atoms leaving their sites, though most that have a milder charge's shape do count, as do most pairs with v_O at +2. Such states weren't searched in full. A state's energy is its cell's less the perfect cell's, with its electrons exchanged at the valence band's top and no reservoir for its atoms. Its nearest atoms are in Å from its middle. An atom's moment is the spin in its share of the cell, which can be a neighbour's dangling bond's. A small v is a vacancy.", "notes_with_values_in_HSE06_unless_they_name_another_method": ["Some of these results are doubtful; see the notes after them."], "band_gap_eV": {"HSE06": 9.45, "PBE0": 10.22, "r2SCAN": 8.03}, "binding_energies": {"at_fixed_charge": [{"reaction": "La_Ca(+1) + H_i(+1) → La_Ca–H_i(+2)", "binding_eV": {"HSE06": -1.26, "PBE0": -1.26, "r2SCAN": -1.26, "r2SCAN_in_the_large_cell": -1.2}}, {"reaction": "La_Ca(+1) + H_i(-1) → La_Ca–H_i(0)", "binding_eV": {"HSE06": 1.0, "PBE0": 1.0, "r2SCAN": 1.02, "r2SCAN_in_the_large_cell": 1.02}}, {"reaction": "La_Ca(0) + H_i(-1) → La_Ca–H_i(-1)", "binding_eV": {"HSE06": 0.71, "PBE0": 0.7, "r2SCAN": 0.72, "r2SCAN_in_the_large_cell": 0.74}}, {"reaction": "La_Ca(-1) + H_i(-1) → La_Ca–H_i(-2)", "binding_eV": {"HSE06": 0.11, "PBE0": 0.1, "r2SCAN": 0.17, "r2SCAN_in_the_large_cell": 0.16}}], "by_fermi_level_in_HSE06": [{"fermi_level": "the host's own trapped hole's", "reaction": "La_Ca(+1) + H_i(+1) → La_Ca–H_i(+2)", "binding_eV": {"HSE06": -1.26}}, {"fermi_level": "mid-gap", "reaction": "La_Ca(+1) + H_i(+1) → La_Ca–H_i(+2)", "binding_eV": {"HSE06": -1.26}}, {"fermi_level": "the conduction band's bottom", "reaction": "La_Ca(-2) + H_i(-1) → La_Ca–H_i(-2) + e⁻", "binding_eV": {"HSE06": 0.0}}], "between_neutral_defects_in_HSE06": {"binding_eV": {"HSE06": 3.91}, "with_their_carriers_in_the_crystal": []}}, "stable_charges_in_HSE06": [2, 0, -1, -2], "charge_transition_levels": [{"transition": "(+2/0)", "above_valence_band_eV": {"HSE06": 4.91, "PBE0": 5.3, "r2SCAN": 3.72, "r2SCAN_in_the_large_cell": 3.75}, "below_conduction_band_in_HSE06_eV": 4.54}, {"transition": "(0/-1)", "above_valence_band_eV": {"HSE06": 8.9, "PBE0": 9.3, "r2SCAN": 7.67, "r2SCAN_in_the_large_cell": 7.66}, "below_conduction_band_in_HSE06_eV": 0.55}, {"transition": "(-1/-2)", "above_valence_band_eV": {"HSE06": 9.38, "PBE0": 9.78, "r2SCAN": 8.25, "r2SCAN_in_the_large_cell": 8.27}, "below_conduction_band_in_HSE06_eV": 0.07}], "levels_of_metastable_charges_between": [{"transition": "(+2/+1)", "above_valence_band_eV": {"HSE06": 5.09, "r2SCAN": 3.75}, "below_conduction_band_in_HSE06_eV": 4.36}, {"transition": "(+1/0)", "above_valence_band_eV": {"HSE06": 4.73, "r2SCAN": 3.69}, "below_conduction_band_in_HSE06_eV": 4.72}], "parts_alone": {"La_Ca": {"stable_charges_in_HSE06": [1, 0, -1, -2], "charge_transition_levels": [{"transition": "(+1/0)", "above_valence_band_eV": {"HSE06": 8.61, "PBE0": 9.01, "r2SCAN": 7.37, "r2SCAN_in_the_large_cell": 7.38}, "below_conduction_band_in_HSE06_eV": 0.84}, {"transition": "(0/-1)", "above_valence_band_eV": {"HSE06": 8.78, "PBE0": 9.18, "r2SCAN": 7.7, "r2SCAN_in_the_large_cell": 7.68}, "below_conduction_band_in_HSE06_eV": 0.67}, {"transition": "(-1/-2)", "above_valence_band_eV": {"HSE06": 9.35, "r2SCAN": 8.13}, "below_conduction_band_in_HSE06_eV": 0.11}]}, "H_i": {"stable_charges_in_HSE06": [1, -1], "charge_transition_levels": [{"transition": "(+1/-1)", "above_valence_band_eV": {"HSE06": 6.04, "PBE0": 6.43, "r2SCAN": 4.86, "r2SCAN_in_the_large_cell": 4.86}, "below_conduction_band_in_HSE06_eV": 3.41}], "levels_of_metastable_charges_between": [{"transition": "(+1/0)", "above_valence_band_eV": {"HSE06": 6.39, "PBE0": 6.77, "r2SCAN": 5.06, "r2SCAN_in_the_large_cell": 5.04}, "below_conduction_band_in_HSE06_eV": 3.06}, {"transition": "(0/-1)", "above_valence_band_eV": {"HSE06": 5.69, "PBE0": 6.09, "r2SCAN": 4.66, "r2SCAN_in_the_large_cell": 4.68}, "below_conduction_band_in_HSE06_eV": 3.76}]}}, "states": [{"method": "HSE06", "charge": 2, "stable_for_fermi_levels_eV": [0.0, 4.91], "net_spin_μB": 0, "structure": "One La lies 0.34 Å from an 8-fold site of Ca, with 8 F at 2.27 to 2.57 Å and 1 H at 2.37 Å. One H lies between the sites, with 2 F at 1.12 Å. Those two atoms are 2.37 Å apart.", "energy_eV": {"HSE06": -4461.515}, "of_which_Kumagai_Oba_correction_eV": 1.277, "nearest_atoms": ["La -0.84 0.84 -0.01", "H 0.84 -0.84 0.01", "F 0.80 -0.79 -1.11", "F 0.79 -0.79 1.13", "Ca 2.41 -2.41 0.00", "F -2.09 2.08 -1.43", "F -2.09 2.09 1.41", "F -1.94 -0.72 1.37", "F 0.71 1.94 -1.38", "F 0.71 1.94 1.38", "F -1.93 -0.72 -1.40", "F 0.83 -3.44 1.35", "F 3.43 -0.83 1.38", "F 3.44 -0.83 -1.35", "F 0.83 -3.44 -1.37"]}, {"method": "HSE06", "charge": 1, "stable_for_fermi_levels_eV": null, "net_spin_μB": 1, "structure": "One La lies on an 8-fold site of Ca, with 8 F at 2.38 to 2.39 Å and 1 H at 2.75 Å. One H lies between the sites, with 8 F at 2.35 to 2.42 Å, 3 Ca at 2.70 to 2.78 Å and 1 La at 2.75 Å. Those two atoms are 2.75 Å apart. Its largest moments, in μB, are 0.82 on H.", "energy_eV": {"HSE06": -4456.422}, "of_which_Kumagai_Oba_correction_eV": 0.38}, {"method": "HSE06", "charge": 0, "stable_for_fermi_levels_eV": [4.91, 8.9], "net_spin_μB": 0, "structure": "One La lies on an 8-fold site of Ca, with 1 H at 2.29 Å and 8 F at 2.40 to 2.47 Å. One H lies between the sites, with 1 La at 2.29 Å, 8 F at 2.41 to 2.61 Å and 3 Ca at 2.68 to 2.69 Å. Those two atoms are 2.29 Å apart.", "energy_eV": {"HSE06": -4451.688}, "of_which_Kumagai_Oba_correction_eV": 0, "nearest_atoms": ["La 0.00 1.15 0.00", "H 0.00 -1.15 0.00", "F -1.50 0.01 -1.50", "F 1.50 0.02 1.50", "F 1.50 0.01 -1.50", "F -1.50 0.01 1.50", "F -1.37 2.68 1.37", "F -1.37 2.68 -1.37", "F 1.37 2.68 -1.37", "F 1.37 2.68 1.37", "F -1.40 -2.82 1.41", "F 1.41 -2.82 1.41", "F 1.41 -2.82 -1.41", "F -1.41 -2.82 -1.41", "Ca -2.67 -1.44 0.00", "Ca 0.00 -1.44 2.67", "Ca 0.00 -1.44 -2.67", "Ca 2.67 -1.44 0.00", "Ca 0.00 -4.06 0.00"], "next_state_found": {"method": "HSE06", "higher_by_eV": {"HSE06": 0.15}, "net_spin_μB": 0, "structure": "One F lies between the sites, with 1 H at 2.36 Å, 1 La at 2.39 Å, 7 F at 2.46 to 2.66 Å and 3 Ca at 2.55 to 2.79 Å. One La lies on an 8-fold site of Ca, with 1 H at 2.34 Å and 8 F at 2.39 to 2.47 Å. One H lies on a 4-fold site of F, with 3 Ca at 2.20 to 2.42 Å, 1 La at 2.34 Å and 4 F at 2.36 to 2.61 Å."}}, {"method": "HSE06", "charge": -1, "stable_for_fermi_levels_eV": [8.9, 9.38], "net_spin_μB": 1, "structure": "One F lies between the sites, with 1 H at 2.38 Å, 1 La at 2.39 Å, 7 F at 2.47 to 2.67 Å and 3 Ca at 2.47 to 2.77 Å. One La lies on an 8-fold site of Ca, with 1 H at 2.28 Å and 8 F at 2.39 to 2.60 Å. One H lies on a 4-fold site of F, with 3 Ca at 2.13 to 2.45 Å, 1 La at 2.28 Å and 2 F at 2.38 to 2.54 Å. Its largest moments, in μB, are 0.33 on La and 0.19 on H.", "energy_eV": {"HSE06": -4442.792}, "of_which_Kumagai_Oba_correction_eV": 0.071, "nearest_atoms": ["F -0.69 1.23 0.62", "La -0.71 -1.16 0.64", "H 0.83 -0.08 -0.65", "Ca 1.93 -1.35 -1.97", "Ca -0.78 1.33 -1.84", "Ca 1.85 1.37 0.76", "F 0.67 2.82 -0.69", "F 0.63 -2.84 -0.62", "F -2.46 0.04 -0.69", "F 0.70 0.03 2.34", "F -2.27 0.01 2.23", "F -2.19 -2.75 -0.64", "F 3.37 0.02 -0.62", "F 0.61 -2.74 2.13", "F -2.23 2.83 -0.65", "F 0.61 2.82 2.19", "F -2.16 -2.72 2.11", "F -2.20 2.79 2.17", "F 0.60 0.04 -3.37", "Ca -0.78 4.00 0.74", "Ca -3.49 1.42 0.77", "Ca -0.79 1.40 3.44"], "next_state_found": {"method": "HSE06", "higher_by_eV": {"HSE06": 0.24}, "net_spin_μB": 1, "structure": "One F lies between the sites, with 1 La at 2.45 Å, 8 F at 2.47 to 2.59 Å and 3 Ca at 2.57 to 2.67 Å. One La lies on an 8-fold site of Ca, with 1 H at 2.36 Å and 8 F at 2.45 to 2.55 Å. One H lies on a 4-fold site of F, with 3 Ca at 2.31 to 2.37 Å, 1 La at 2.36 Å and 3 F at 2.66 to 2.73 Å. Its largest moments, in μB, are 0.32 on La and 0.14 on H."}}, {"method": "HSE06", "charge": -2, "stable_for_fermi_levels_eV": [9.38, 9.45], "net_spin_μB": 0, "structure": "One F lies between the sites, with 1 La at 2.39 Å, 4 Ca at 2.43 to 2.80 Å and 7 F at 2.48 to 2.69 Å. One H lies between the sites, with 1 La at 2.23 Å, 2 Ca at 2.30 to 2.37 Å and 6 F at 2.43 to 2.68 Å. One La lies on an 8-fold site of Ca, with 1 H at 2.23 Å and 8 F at 2.39 to 2.70 Å. A 4-fold site of F is empty, 2.12 Å from the F, 1.84 Å from the H and 2.10 Å from the La.", "energy_eV": {"HSE06": -4433.412}, "of_which_Kumagai_Oba_correction_eV": 0.573, "nearest_atoms": ["F 1.46 0.36 -0.86", "H -0.78 0.19 1.38", "La -0.93 0.36 -0.84", "Ca 1.50 0.39 1.57", "Ca -1.04 -2.15 1.63", "Ca 1.56 -2.16 -0.98", "F 0.31 -0.95 3.22", "F 0.28 2.16 0.38", "F -2.72 -0.93 0.32", "F 3.13 -1.00 0.39", "F 0.24 -0.97 -2.64", "F 3.07 1.88 0.38", "F -2.56 1.90 0.36", "F -2.50 -0.92 -2.40", "F 0.25 1.92 -2.51", "F 3.04 -0.95 -2.47", "F 0.27 1.87 3.11", "F -2.52 -0.91 3.10", "F 3.04 1.86 -2.45", "F -2.53 1.84 -2.44", "Ca 4.23 0.44 -1.01", "Ca 1.67 3.14 -1.05", "Ca 1.63 0.46 -3.71", "F 0.27 -3.80 0.36", "F -2.50 1.86 3.10", "Ca -1.09 0.44 4.35"], "next_state_found": {"method": "HSE06", "higher_by_eV": {"HSE06": 0.02}, "net_spin_μB": 2, "structure": "One La lies on an 8-fold site of Ca, with 1 H at 2.34 Å and 7 F at 2.36 to 2.60 Å. One H lies on a 4-fold site of F, with 3 Ca at 2.26 to 2.46 Å, 1 La at 2.34 Å and 1 F at 2.60 Å. One F lies between the sites, with 3 Ca at 2.27 to 2.29 Å and 7 F at 2.46 to 2.75 Å. One F lies between the sites, with 2 Ca at 2.30 Å, 1 La at 2.36 Å and 7 F at 2.47 to 2.77 Å. A 4-fold site of F is empty, 2.18 Å from the La, 2.84 Å from the H and 1.71 Å from the F. The two empty sites are 2.72 Å apart. Its largest moments, in μB, are 0.57 on La, 0.26 on Ca, 0.25 on H, 0.10 on Ca and 0.10 on Ca."}}, {"method": "HSE06", "charge": -3, "stable_for_fermi_levels_eV": null, "net_spin_μB": 1, "structure": "One La lies 0.32 Å from an 8-fold site of Ca, with 8 F at 2.50 to 2.69 Å. One H lies between the sites, with 8 F at 2.49 to 2.52 Å and 4 Ca at 2.55 to 2.61 Å. Those two atoms are 4.99 Å apart. Its largest moments, in μB, are 0.28 on La and 0.14 on F.", "energy_eV": {"HSE06": -4422.61}, "of_which_Kumagai_Oba_correction_eV": 1.236}], "search": {"charges_tried": [-4, -3, -2, -1, 0, 1, 2], "r2SCAN_relaxations_in_the_small_cell": 385, "r2SCAN_relaxations_in_the_main_cell": 57, "HSE06_relaxations": 25}, "host_crystal": {"lattice": "relaxed in r²SCAN", "primitive_cell_Å": ["2.7193 -2.7193 0.0000", "-2.7193 0.0000 -2.7193", "2.7193 2.7193 0.0000"], "atoms_Å": ["Ca 0.0000 0.0000 0.0000", "F 1.3596 -1.3596 -1.3596", "F 1.3596 1.3596 -1.3596"], "static_permittivity_in_r2SCAN_xx_yy_zz": [7.2, 7.2, 7.2], "supercells": {"small": {"atoms": 72, "nearest_image_Å": 10.2}, "main": {"atoms": 120, "nearest_image_Å": 12.8, "matrix": [[-4, -3, -1], [-2, 2, 1], [-2, -3, -4]], "k_point": [0.23, -0.23, 0.25]}, "large": {"atoms": 240, "nearest_image_Å": 16.3}}}, "notes_on_the_results": {"notes_with_values_in_HSE06_unless_they_name_another_method": ["La_Ca–H_i(+2) was, in r²SCAN, 0.77 eV lower with its parts further apart, which isn't counted.", "La_Ca–H_i(+2) was, in HSE06, 0.14 eV lower with its parts further apart, which isn't counted.", "La_Ca–H_i(-1) has more of the host's atoms off their sites than at +2, so its further carriers may be held by the rearranged host as much as by the defect.", "La_Ca–H_i(-2) has another spin within 0.1 eV, so its spin is undecided.", "La_Ca–H_i(-2) has more of the host's atoms off their sites than at +2, so its further carriers may be held by the rearranged host as much as by the defect.", "La_Ca(-1) has more of the host's atoms off their sites than at +1, so its further carriers may be held by the rearranged host as much as by the defect.", "La_Ca(-2) has more of the host's atoms off their sites than at +1, so its further carriers may be held by the rearranged host as much as by the defect.", "La_Ca(-2) has more electrons than such parts usually hold, near the conduction band, so some may be the host's own.", "La_Ca(-2) wasn't searched in full, and its shape wasn't carried to further charges or to pairs, so a pair's binding against it may be too weak.", "In HSE06 the host traps a hole by itself, 0.40 eV from the band's edge, so a further one that a defect holds no more than 0.05 eV deeper isn't counted."]}, "run_times": ["search of many r²SCAN relaxations, four at a time, in the small cell, 11 runs (72 to 73 atoms): 399 to 2,315 s each on 16 vCPUs (AMD EPYC, Intel Xeon).", "r²SCAN relaxation, in the main cell, 58 runs: 36 to 270 s each on 8 vCPUs (AMD EPYC).", "HSE06 band edges, in the primitive cell (3 atoms): 7 s on 32 vCPUs (AMD EPYC).", "r²SCAN band edges, in the primitive cell, 2 runs (3 atoms): 5 to 17 s each on 32 vCPUs (AMD EPYC).", "HSE06 relaxation, in the main cell, 26 runs: 5 to 22 s each on one H100.", "r²SCAN relaxation, in the large cell, 5 runs: 4 to 9 s each on one H100.", "PBE0 relaxation, in the main cell, 5 runs: 5 to 7 s each on one H100.", "PBE0 band edges, in the primitive cell (3 atoms): 6 s on 32 vCPUs (AMD EPYC)."]}